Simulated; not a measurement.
{"formula": "Mg2AsPO7", "space_group": "Cm", "property": "Pockels effect", "method": {"name": "r²SCAN perturbation theory for χ⁽²⁾, the Raman tensors, the Born charges and the vibrations at Γ, in a clamped cell at 0 K and at low optical frequency", "program": "The DFT code, with our own scripts for combining those by Veithen, Gonze and Ghosez's formula", "known_error": "In our tests of χ⁽²⁾, from which the electrons' part follows, on 17 crystals with gaps over 1.5 eV in r²SCAN, a main entry was typically 15% from the one measured with infrared light and at worst 3 times it, in NaNO₂, and small entries were far rougher."}, "notes": ["The electrons' response keeps r²SCAN's own gap, which is about 5.0 eV on its k-mesh, though a mesh can miss the band edges. The electrons' part of r doesn't rest on the vibrations, and is given for its own best directions.", "Here x lies along a, and z is normal to a and b.", "The remaining notes are on the crystal's structure and ground state.", "The gap in r²SCAN is typically 20 to 30% too narrow, by our tests."], "values": {"largest_r_pm_per_V": null, "largest_n3r_pm_per_V": null, "largest_n3r_over_the_permittivity_along_the_field_pm_per_V": null, "largest_electrons_part_pm_per_V": 0.22, "refractive_indices_for_light_polarised": {"along b": 1.657, "at θ = 9° from z and φ = 0° from x": 1.664, "at θ = 81° from z and φ = 180° from x": 1.701}}, "structure": {"cell": {"a": 6.47, "b": 8.403, "c": 4.658, "beta": 103.44}, "sites": [["Mg", "4b", 0, 0.1895, 0], ["As", "2a", 0.2641, 0, 0.6014], ["P", "2a", 0.7204, 0, 0.4131], ["O", "2a", 0.1172, 0, 0.2572], ["O", "2a", 0.5204, 0, 0.5487], ["O", "2a", 0.8999, 0, 0.6963], ["O", "4b", 0.2201, 0.35, 0.2286], ["O", "4b", 0.2612, 0.1672, 0.7937]], "relaxed_in": "r²SCAN", "starting_structure": "a calculated one from the Open Quantum Materials Database"}, "ground_state": {"method": "r²SCAN", "program": "dft", "energy_above_hull_meV_per_atom": 7, "magnetic_order": "none"}, "notes_on_the_results": {"notes": ["No r is given. A polar vibration, at 23i cm⁻¹, is too near zero to tell whether the crystal would distort, since for such a vibration a real frequency under 31 cm⁻¹ can't be told from an imaginary one. That vibration's kinetic energy is 86% O and 13% Mg."]}, "run_times": {"this_property": ["r²SCAN DFPT Raman tensors and χ⁽²⁾ with their ground state (11 atoms, 36 k-points, 80-point k-mesh for the density and further k-points of its own for the field's response): 59 s on 16 vCPUs (Intel Xeon).", "r²SCAN DFPT Γ-point phonons, permittivity and Born charges with their ground state (11 atoms, 80 k-points, further k-points of its own for the field's response): 28 s on 16 vCPUs (Intel Xeon).", "Together these used 23 vCPU-minutes."]}}